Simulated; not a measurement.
{"formula": "CaCO3", "space_group": "P-1", "property": "surface energy and band edges", "of": {"face": "(0 0 1)", "termination": "O, with O at 0.43 Å and CaC at 0.65 Å beneath it as cut"}, "method": {"name": "r²SCAN on a slab, with HSE06 for the band edges that are marked so", "program": "dft", "known_error": "In our tests on ten faces, ionisation energies were on average 0.4 eV off in HSE06 and 0.8 in r²SCAN, and up to 1.1 and 1.7 too low (MgO), and seven faces' affinities 0.3 and 0.4 eV off on average, and up to 0.9 and 1.2; the surface energy is untested."}, "notes": ["The band edges are the crystal's own, and leave out the face's states in the gap.", "The cut breaks 10.4 Ca–O (2.40 Å) bonds per nm², for the two new faces together.", "The slab is bare and stoichiometric. A learned potential (PET-OMat) chose its cut and starting positions, from which r²SCAN relaxed it, with its middle held. A reconstruction may have been missed.", "The remaining notes are on the crystal's structure and ground state.", "The gap in r²SCAN is typically 20 to 30% too narrow, by our tests."], "values": {"surface_energy_J_per_m2": 0.42, "ionisation_energy_eV": 6.55, "electron_affinity_eV": 1.06, "ionisation_energy_hse06_eV": 7.45, "electron_affinity_hse06_eV": 0.62, "gap_at_face_eV": 5.22, "filled_surface_states_above_valence_top_eV": 0.27, "tensile_surface_stress_averaged_over_directions_N_per_m": 1.3, "outer_atoms_move_out_from_slab_middle_A": {"O": -0.27}}, "measured": ["Measured on CaCO3 (R-3c): surface energy 0.23 J/m² (experimental).", "Measured on CaCO3 (R-3c): surface energy 0.23 J/m² (single crystal, 298 K).", "Measured on CaCO3 (R-3c): surface energy 0.23 J/m² (single crystal, solid-vapour)."], "structure": {"cell": {"a": 3.838, "b": 5.016, "c": 6.528, "alpha": 95.61, "beta": 106.39, "gamma": 90.37}, "sites": [["Ca", "2i", 0.1021, 0.3148, 0.2566], ["C", "2i", 0.4937, 0.198, 0.7489], ["O", "2i", 0.2033, 0.7334, 0.1098], ["O", "2i", 0.3176, 0.3827, 0.6415], ["O", "2i", 0.3809, 0.9534, 0.7098]], "relaxed_in": "r²SCAN", "starting_structure": "a calculated one from the Materials Project", "slab": {"atoms": 40, "thickness_A": 24.9, "surface_cell": {"a": 3.84, "b": 5.02, "gamma": 90.4}}}, "ground_state": {"method": "r²SCAN", "program": "dft", "energy_above_hull_meV_per_atom": 7, "magnetic_order": "none"}, "notes_on_the_results": {"notes": ["Another cut of this face gives 0.51 J/m².", "The remaining notes are on the crystal's structure and ground state.", "The crystal lies 7 meV per atom above another structure of this formula, a measured one (COD 9000965) in space group R-3c."]}, "run_times": {"this_property": ["The learned potential PET-OMat, first guess at the structure, which DFT may not use (10 atoms): 10 s on 4 vCPUs (AMD EPYC).", "The learned potential PET-OMat, screening and relaxations of candidate slabs, 3 runs (at most 128 atoms): from 1.7 min (1 face) to 5.9 min (13 faces) on 16 vCPUs (Intel Xeon), summing to 9.8 min.", "r²SCAN relaxation in a fixed cell, 8 runs (cell with vacuum): from 14 s (30 atoms, 12 k-points, 6 steps) to 27 s (50 atoms, 12 k-points, 7 steps) on 16 vCPUs (AMD EPYC), summing to 2.6 min.", "r²SCAN single point, 8 runs (cell with vacuum): from 11 s (30 atoms, 16 k-points) to 27 s (60 atoms, 16 k-points) on 16 vCPUs (AMD EPYC), summing to 2.2 min.", "r²SCAN single point, 7 runs: from 7 s (10 atoms, 96 k-points) to 19 s (40 atoms, 4 k-points, cell with vacuum) on 4 vCPUs (AMD EPYC), summing to 94 s.", "r²SCAN single point with band energies, 4 runs (cell with vacuum): from 33 s (40 atoms, 24 k-points, bands at 46 k-points) to 58 s (60 atoms, 16 k-points, bands at 20 k-points) on 16 vCPUs (AMD EPYC), summing to 2.9 min.", "r²SCAN single point with band energies, 2 runs (10 atoms, bands at 1 k-point): 5 s (48 k-points) and 7 s (72 k-points) on 4 vCPUs (AMD EPYC).", "HSE06 single point with band energies (10 atoms, 48 k-points, bands at 3 k-points): 9 s on 16 vCPUs (AMD EPYC).", "HSE06 single point, 4 runs (cell with vacuum): from 22 s (30 atoms, 6 k-points) to 31 s (40 atoms, 4 k-points) on 16 vCPUs (AMD EPYC), summing to 1.9 min.", "Together these used 5.3 vCPU-hours.", "These runs were for 4 cuts of its faces together."]}}